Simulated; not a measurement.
{"material": "amorphous SiO₂/largely crystalline HfO₂ with an oxide layer of 75% V and 25% Ta", "family": "dipole layers between amorphous silica and largely crystalline hafnia", "design": {"dopant": "Ta", "codopant": "V", "share": 75}, "added_cations_1e14_per_cm2": {"Ta": 1.81, "V": 5.44}, "method": "Learned potentials made this structure. NEP89 quenched the two films, and PET-MAD relaxed them, and then, with every mass set to 25 u, melted the middle of the stack at 5000 K, held it at 3200 K for 4.5 ps, cooled it to 1400 K in 9 ps and then to 100 K, and relaxed it. r²SCAN at 500 eV (PAW, Γ point, dipole correction) then relaxed it for up to 12 steps, towards 0.12 eV/Å. Atoms tagged 0 stayed where the potentials put them, and those tagged 2 moved as one body. The undoped stacks' and crystalline oxides' values were calculated beforehand in the DFT code, with the same PAW files. A threshold shift is the vacuum step of a blank, which is the same stack with a layer of HfO₂, less this stack's.", "check_against_measurements": "This method missed its check: for six elements, differences between mean shifts were 0.32 V off, where 0.25 was allowed and predicting no change gives 0.44. That supports a large change's direction, and not its size. The other quantities are unchecked. No measured shift was compared for V.", "limits": "There is no silicon channel, gate metal or fixed charge, and the layer was put at the interface by hand. The potentials have no explicit long-range electrostatics. PET-MAD's energies favour large dipoles more than r²SCAN's do, so it probably exaggerates differences between layers. The slab's free faces can set its gap. The melt's height is fixed by an assumed volume for each oxide, which the added thickness mostly repeats.", "note": "This is one small glass. Its step scatters from glass to glass by 0.6 to 1.2 V, depending on the layer, so only the mean of many is a prediction. A state's shares are as the DFT code divides it among the atoms, and another division would give other shares.", "zero_of_the_shifts": "The blank only adds HfO₂ to HfO₂, which should shift nothing, yet its vacuum step lies 0.26 ± 0.05 V from that of the stack with no layer, for an unknown cause. So the zero of these shifts is unsure by about that much, and those from the blank were mostly more negative than the measured ones.", "threshold_shift_of_all_cells_V": {"mean": -0.383, "standard_error": 0.068, "cells": 124, "mean_from_the_stack_with_no_layer": -0.123}, "r2SCAN": {"vacuum_step_hafnia_less_silica_eV": -0.082, "slab_gap_eV": 1.075, "highest_filled_state_shares": {"O": 0.95, "Si": 0.0, "Hf": 0.04, "Ta": 0.0, "V": 0.0}, "lowest_empty_state_shares": {"O": 0.25, "Si": 0.01, "Hf": 0.01, "Ta": 0.01, "V": 0.73}, "threshold_shift_V": -0.834, "largest_force_left_eV_per_angstrom": 0.069, "dopants": {"Ta": {"effective_coordination_number": 5.77, "oxygen_bond_angstrom": 1.996, "share_of_its_oxygens_on_Si": 0.0, "share_of_its_oxygens_on_Hf": 0.82}, "V": {"effective_coordination_number": 3.95, "oxygen_bond_angstrom": 1.746, "share_of_its_oxygens_on_Si": 0.18, "share_of_its_oxygens_on_Hf": 0.55}}, "Si_O_Si_bridges": 45, "oxygens_on_one_Si": 6, "O_O_bonds": 0}, "structure_from_the_learned_potentials": {"cell_angstrom": [10.5, 10.5, 31.0], "elements": "O O O O O O O O O O Si O O Si O Si O Si Si Si O O Si O Si Si O O O O O O O O O Si Si Si Si O O O O Si Si Si Si O O O O O O Si O Si Si Si O Si Si O O O Si O O O O O O O O O Hf O O Hf O O O O Hf Hf O Hf Hf O O O O O O O Hf Hf Hf O O O Hf O O O O Hf O O O O O Hf Hf O O O O Hf O O O Hf Hf O O Hf Hf O O O Hf O Hf O O Hf Hf O Hf O Hf O O O O O Ta O V O O O O Ta O V O V O O O O V O O O V O O O O V", "tags": "1111110101100110011011001100011111101000000011001010110101000101010000002122121222221111211211111221122111122212122222112121221122222111112122111111111111111111111111111111", "positions_angstrom": [[1.567, 5.595, 11.995], [3.351, 6.651, 13.387], [9.368, 9.793, 11.194], [1.158, 0.514, 10.58], [9.582, 5.198, 11.565], [0.389, 3.085, 14.823], [4.453, 9.65, 7.234], [9.873, 1.248, 13.496], [8.537, 1.467, 6.786], [8.373, 7.329, 10.61], [3.153, 5.502, 12.253], [7.376, 3.233, 5.473], [0.946, 4.693, 7.475], [3.451, 2.435, 12.777], [5.903, 0.275, 11.14], [6.876, 3.673, 9.396], [5.668, 2.308, 6.998], [5.882, 0.575, 12.743], [1.575, 2.08, 10.73], [7.638, 4.477, 6.514], [7.401, 4.793, 10.411], [6.997, 2.127, 9.85], [7.037, 1.801, 6.258], [3.736, 7.984, 9.293], [0.668, 2.25, 13.451], [10.34, 10.266, 10.002], [4.227, 7.091, 6.887], [0.634, 2.072, 7.066], [2.06, 8.692, 7.368], [7.796, 8.526, 12.782], [3.57, 4.061, 12.888], [3.982, 5.857, 10.898], [7.271, 1.073, 13.406], [0.668, 2.786, 11.907], [10.287, 7.578, 12.413], [10.15, 5.696, 7.498], [8.998, 8.318, 11.74], [1.544, 3.213, 7.804], [5.978, 0.838, 9.645], [6.539, 0.26, 5.881], [0.088, 8.867, 9.2], [5.784, 6.479, 8.863], [7.687, 3.846, 8.012], [4.573, 2.698, 8.124], [6.21, 8.243, 12.724], [4.807, 7.019, 10.089], [0.469, 8.68, 7.618], [9.09, 5.178, 6.373], [5.64, 7.797, 11.259], [5.279, 3.87, 9.038], [5.506, 9.599, 13.269], [10.352, 9.984, 6.842], [3.109, 2.111, 11.234], [8.482, 1.642, 14.281], [9.738, 0.863, 8.973], [0.098, 5.976, 12.535], [5.798, 6.813, 7.256], [8.697, 5.767, 10.357], [4.536, 1.378, 9.08], [9.944, 0.983, 7.372], [3.575, 8.362, 7.704], [5.961, 7.089, 13.854], [6.461, 5.6, 6.427], [2.231, 1.798, 13.667], [6.073, 9.755, 7.097], [4.822, 1.712, 13.173], [9.519, 5.755, 8.992], [6.605, 8.215, 6.945], [3.15, 3.108, 7.463], [6.627, 10.364, 8.513], [1.504, 2.949, 9.392], [10.481, 7.232, 7.101], [4.62, 1.228, 23.71], [8.011, 10.175, 19.661], [1.117, 7.949, 25.1], [1.115, 9.203, 23.516], [4.639, 7.763, 19.836], [6.366, 5.364, 23.999], [3.15, 1.631, 18.486], [1.12, 6.477, 23.712], [6.366, 3.99, 25.47], [8.114, 9.205, 23.517], [9.867, 5.366, 23.999], [4.619, 2.697, 25.101], [6.488, 1.031, 18.004], [1.158, 3.439, 21.43], [0.948, 9.408, 17.943], [10.05, 5.162, 21.89], [8.117, 6.48, 23.709], [9.767, 7.769, 21.629], [3.068, 2.563, 21.189], [1.12, 3.951, 23.52], [6.45, 7.808, 21.514], [6.441, 10.239, 21.939], [3.077, 6.528, 20.342], [1.197, 9.013, 21.363], [0.139, 1.854, 16.565], [2.869, 1.55, 25.527], [2.867, 3.99, 25.478], [0.099, 9.691, 19.745], [6.364, 6.362, 20.118], [9.862, 1.551, 25.527], [2.869, 6.801, 25.527], [6.36, 5.093, 21.876], [0.539, 4.529, 19.749], [8.059, 9.019, 21.36], [8.178, 5.134, 20.16], [6.366, 9.241, 25.475], [8.118, 1.233, 23.701], [4.617, 6.479, 23.708], [2.818, 10.376, 21.892], [9.865, 0.115, 24.0], [4.68, 3.753, 21.379], [6.366, 6.798, 25.526], [9.867, 6.801, 25.525], [4.623, 9.204, 23.514], [4.614, 3.952, 23.518], [2.867, 0.115, 23.999], [2.945, 7.907, 21.747], [1.238, 0.278, 16.557], [1.116, 1.228, 23.716], [4.68, 9.23, 21.374], [4.619, 7.949, 25.099], [9.775, 10.365, 21.914], [2.867, 9.242, 25.468], [8.117, 2.699, 25.096], [9.674, 1.041, 20.231], [1.216, 5.611, 16.301], [8.117, 3.957, 23.514], [6.372, 1.548, 25.524], [8.116, 7.949, 25.1], [9.866, 3.992, 25.471], [6.369, 0.112, 23.999], [2.753, 5.058, 21.784], [1.109, 1.684, 20.203], [8.066, 10.336, 17.608], [7.978, 3.608, 21.456], [6.248, 2.519, 21.597], [1.117, 2.7, 25.104], [3.99, 8.504, 15.185], [2.868, 5.362, 24.004], [9.862, 9.242, 25.472], [8.29, 7.535, 19.596], [2.435, 5.499, 18.444], [9.628, 8.753, 17.39], [9.787, 2.61, 21.634], [8.207, 7.129, 17.512], [7.191, 8.641, 16.99], [9.302, 4.575, 15.239], [2.217, 7.94, 17.294], [1.28, 3.147, 17.672], [7.961, 2.233, 19.893], [8.454, 5.948, 15.864], [9.825, 6.325, 20.347], [4.652, 5.249, 20.017], [6.19, 1.627, 19.608], [8.692, 1.056, 15.792], [2.568, 6.338, 16.957], [1.127, 7.214, 20.06], [10.259, 5.46, 14.027], [5.304, 2.952, 19.325], [4.802, 0.494, 20.178], [2.915, 1.009, 19.904], [8.304, 3.316, 14.488], [9.698, 1.061, 18.128], [9.89, 6.098, 18.236], [4.415, 7.076, 14.709], [9.679, 3.943, 16.829], [2.423, 9.832, 19.488], [6.73, 6.206, 18.076], [4.056, 5.986, 16.079], [0.659, 4.681, 17.975]]}, "structure_after_r2SCAN": {"cell_angstrom": [10.5, 10.5, 31.0], "elements": "O O O O O O O O O O Si O O Si O Si O Si Si Si O O Si O Si Si O O O O O O O O O Si Si Si Si O O O O Si Si Si Si O O O O O O Si O Si Si Si O Si Si O O O Si O O O O O O O O O Hf O O Hf O O O O Hf Hf O Hf Hf O O O O O O O Hf Hf Hf O O O Hf O O O O Hf O O O O O Hf Hf O O O O Hf O O O Hf Hf O O Hf Hf O O O Hf O Hf O O Hf Hf O Hf O Hf O O O O O Ta O V O O O O Ta O V O V O O O O V O O O V O O O O V", "tags": "1111110101100110011011001100011111101000000011001010110101000101010000002122121222221111211211111221122111122212122222112121221122222111112122111111111111111111111111111111", "positions_angstrom": [[1.564, 5.575, 11.928], [3.315, 6.643, 13.37], [9.405, 9.76, 11.218], [1.172, 0.506, 10.561], [9.577, 5.157, 11.562], [0.492, 2.932, 14.862], [4.453, 9.65, 7.234], [9.95, 1.133, 13.52], [8.537, 1.467, 6.786], [8.389, 7.316, 10.627], [3.141, 5.493, 12.234], [7.376, 3.233, 5.473], [0.946, 4.693, 7.475], [3.496, 2.424, 12.744], [5.95, 0.26, 11.136], [6.876, 3.673, 9.396], [5.668, 2.308, 6.998], [5.932, 0.568, 12.739], [1.59, 2.071, 10.728], [7.638, 4.477, 6.514], [7.395, 4.796, 10.405], [6.997, 2.127, 9.842], [7.037, 1.801, 6.258], [3.736, 7.984, 9.293], [0.738, 2.145, 13.462], [10.342, 10.26, 10.008], [4.227, 7.091, 6.887], [0.634, 2.072, 7.066], [2.06, 8.692, 7.368], [7.79, 8.52, 12.787], [3.56, 4.051, 12.87], [3.994, 5.852, 10.895], [7.332, 1.01, 13.42], [0.692, 2.735, 11.934], [10.265, 7.511, 12.469], [10.15, 5.696, 7.498], [9.012, 8.287, 11.772], [1.544, 3.213, 7.804], [5.978, 0.838, 9.645], [6.539, 0.26, 5.881], [0.088, 8.867, 9.2], [5.784, 6.479, 8.863], [7.687, 3.846, 8.012], [4.573, 2.698, 8.124], [6.202, 8.242, 12.727], [4.808, 7.02, 10.092], [0.469, 8.68, 7.618], [9.09, 5.178, 6.373], [5.638, 7.81, 11.254], [5.279, 3.87, 9.038], [5.506, 9.606, 13.269], [10.352, 9.984, 6.842], [3.132, 2.112, 11.202], [8.558, 1.511, 14.323], [9.738, 0.863, 8.973], [0.108, 5.906, 12.546], [5.798, 6.813, 7.256], [8.703, 5.755, 10.365], [4.536, 1.378, 9.08], [9.944, 0.983, 7.372], [3.575, 8.362, 7.704], [5.927, 7.082, 13.837], [6.461, 5.6, 6.427], [2.31, 1.712, 13.618], [6.073, 9.755, 7.097], [4.904, 1.751, 13.108], [9.519, 5.755, 8.992], [6.605, 8.215, 6.945], [3.15, 3.108, 7.463], [6.627, 10.364, 8.513], [1.504, 2.949, 9.392], [10.481, 7.232, 7.101], [4.712, 0.813, 23.753], [8.12, 9.833, 19.679], [1.21, 7.534, 25.143], [1.207, 8.788, 23.56], [4.721, 7.388, 19.871], [6.458, 4.949, 24.042], [3.21, 1.246, 18.512], [1.212, 6.062, 23.755], [6.458, 3.574, 25.513], [8.206, 8.79, 23.56], [9.959, 4.951, 24.043], [4.711, 2.282, 25.144], [6.577, 0.702, 18.057], [1.28, 3.038, 21.502], [0.984, 9.266, 17.954], [10.128, 4.754, 21.922], [8.209, 6.065, 23.753], [9.839, 7.382, 21.719], [3.184, 2.157, 21.249], [1.212, 3.536, 23.563], [6.554, 7.419, 21.533], [6.538, 9.856, 21.959], [3.171, 6.142, 20.398], [1.297, 8.623, 21.408], [0.239, 1.603, 16.572], [2.961, 1.134, 25.57], [2.959, 3.575, 25.521], [0.179, 9.313, 19.807], [6.449, 5.976, 20.149], [9.955, 1.136, 25.57], [2.961, 6.386, 25.571], [6.466, 4.684, 21.902], [0.66, 4.164, 19.785], [8.148, 8.658, 21.408], [8.281, 4.78, 20.186], [6.459, 8.826, 25.518], [8.21, 0.818, 23.744], [4.71, 6.064, 23.751], [2.904, 9.985, 21.908], [9.957, -0.3, 24.044], [4.786, 3.355, 21.436], [6.458, 6.383, 25.57], [9.959, 6.386, 25.569], [4.715, 8.789, 23.558], [4.706, 3.537, 23.562], [2.959, -0.3, 24.043], [3.054, 7.52, 21.796], [1.336, 0.058, 16.452], [1.208, 0.812, 23.76], [4.774, 8.84, 21.408], [4.711, 7.534, 25.142], [9.848, 9.99, 21.954], [2.96, 8.827, 25.512], [8.209, 2.284, 25.139], [9.776, 0.673, 20.286], [1.261, 5.324, 16.295], [8.209, 3.542, 23.557], [6.464, 1.133, 25.567], [8.208, 7.534, 25.144], [9.958, 3.577, 25.514], [6.462, -0.303, 24.042], [2.832, 4.649, 21.816], [1.212, 1.32, 20.237], [8.153, 10.051, 17.65], [8.099, 3.239, 21.483], [6.366, 2.111, 21.618], [1.209, 2.285, 25.147], [3.949, 8.48, 15.17], [2.96, 4.947, 24.047], [9.954, 8.827, 25.515], [8.427, 7.2, 19.642], [2.507, 5.271, 18.449], [9.732, 8.452, 17.422], [9.898, 2.23, 21.679], [8.318, 6.863, 17.589], [7.284, 8.358, 17.052], [9.476, 4.383, 15.297], [2.146, 7.707, 17.258], [1.387, 2.88, 17.668], [8.086, 1.892, 19.894], [8.616, 5.739, 15.906], [9.917, 5.976, 20.428], [4.745, 4.863, 20.071], [6.278, 1.263, 19.684], [8.762, 0.877, 15.813], [2.568, 6.128, 16.947], [1.214, 6.818, 20.172], [10.365, 5.299, 14.017], [5.383, 2.574, 19.38], [4.885, 0.11, 20.207], [2.996, 0.63, 19.945], [8.419, 3.184, 14.538], [9.918, 0.639, 18.14], [10.021, 5.777, 18.292], [4.384, 7.054, 14.698], [9.771, 3.693, 16.883], [2.502, 9.46, 19.5], [6.843, 5.906, 18.106], [4.063, 5.925, 16.039], [0.767, 4.404, 18.059]]}, "run_times": ["melt and quench of 2 cells with the learned potential PET-MAD, 64 runs (172 atoms): 4,335 to 5,712 s each on 4 vCPUs (AMD EPYC).", "r²SCAN relaxation, 128 runs (172 atoms): 114 to 1,247 s each on 16 vCPUs (AMD EPYC, Intel Xeon).", "HSE06 single point, 4 runs (172 atoms): 740 to 2,369 s each on 16 vCPUs (AMD EPYC, Intel Xeon)."]}